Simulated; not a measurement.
{"title": "First ligand exchange, on hydroxylated monoclinic HfO₂(-111), with 2.3 terminal OH, 2.3 bridging OH and 2.3 H₂O per nm²: Sn(NMe₂)₄ binds at O–H and loses NMe₂ as HNMe₂", "sort": "first ligand exchange", "process": "Steps of this sort occur in a precursor's half-cycle of atomic layer deposition. These molecules and this surface are one of many combinations that were calculated for comparison, and need not be a working process.", "equation": "O–H* + Sn(NMe₂)₄ → O–Sn(NMe₂)₃* + HNMe₂", "notation": "A star marks what is bound to the surface. NMe₂ is dimethylamido.", "surface": "hydroxylated monoclinic HfO₂(-111), with 2.3 terminal OH, 2.3 bridging OH and 2.3 H₂O per nm²", "molecules": ["Sn(NMe₂)₄, tetrakis(dimethylamido)tin (TDMASn)", "HNMe₂, dimethylamine"], "series": [{"series": "on several surfaces: Sn(NMe₂)₄ binds at X–H and loses NMe₂ as HNMe₂", "what_changes": "the surface", "here": "hydroxylated monoclinic HfO₂(-111), with 2.3 terminal OH, 2.3 bridging OH and 2.3 H₂O per nm²"}, {"series": "on hydroxylated monoclinic HfO₂(-111), with 2.3 terminal OH, 2.3 bridging OH and 2.3 H₂O per nm²: M(NMe₂)₄ binds at O–H and loses NMe₂ as HNMe₂", "what_changes": "the central atom M", "here": "Sn"}], "method": {"slab": "The slab was cut from the bulk crystal, with 3 trilayers, of which the lowest is held. Water was partly split on it, at places that were sought with the learned potential PET-MAD and ranked in r²SCAN+rVV10. Its back has the same ending, which is held too. The cell has r²SCAN+rVV10's own lattice constants. For this record DFT relaxed all but the 54 held atoms of the slab's 144 (Hf₃₆H₂₄O₈₄), in a periodic cell of 11.87 by 12.09 Å at 114° (1.31 nm²) that is 30 Å high.", "dft": "Plane-wave PAW DFT in our DFT code, with a cutoff of 540 eV (around which the plane waves fade out), the Γ point alone, Gaussian smearing of 0.01 eV and a dipole correction. Each gas is one molecule in a box, at the same cutoff. Structures were converged on r²SCAN+rVV10's own forces, to 0.03 eV/Å unless a doubt says otherwise, by our optimiser, in which a learned potential only chooses the next point. Each energy is then a single point with a search for lower electronic states, magnetic ones included. The values in HSE06-D3(BJ), rev-vdW-DF2, RPBE and ωB97M-V are such single points on r²SCAN+rVV10's structures, and not those methods' own minima or saddles. RPBE has no dispersion term, so can put a state that dispersion binds, as it does a large adsorbed molecule, far too high.", "search": "Paths were searched with the potential PET-MAD (PET-MAD-S 1.6, learned from r²SCAN without spin), with D3(BJ) added. From 30 choices of reacting atoms it relaxed 224 poses with the bonds half made, tried to climb from 33 of them to saddles, and drove the bonds from 20 other starts, and found 36 paths, repeats included. The choices were of these sorts: at an OH₂ bonded to one Hf, with that group's own hydrogen; at an OH bonded to one Hf, with that group's own hydrogen; at an OH bonded to two Hf, with that group's own hydrogen; at an OH₂ bonded to one Hf, with the proton of a neighbour, an OH bonded to one Hf; at an OH bonded to two Hf, with the proton of a neighbour, an OH bonded to one Hf; at an OH₂ bonded to one Hf, with the proton of a neighbour, an OH bonded to two Hf; at an OH bonded to one Hf, with the proton of a neighbour, an OH₂ bonded to one Hf; at an OH bonded to one Hf, with the proton of a neighbour, an OH bonded to two Hf; and 5 more. A second learned potential made 192 further searches for saddles and relaxed 200 poses of the adsorbed gas. 6 of the lowest paths were then tried in DFT. The record gives one that runs downhill from the gas if there is one, and otherwise the lowest, preferring those without side reactions. Each saddle has a negative curvature in DFT, and was followed down on both sides. A lower path, or another reaction altogether, may exist. Any barrier between the gas and the path's start wasn't searched for in DFT. For the product, DFT also began from a like step's form, with this step's elements put in and relaxed on a learned potential.", "zero_point_terms": "They are harmonic, from the vibrations of 20 atoms at and around the reacting bonds, with all the others held. Each is for r²SCAN+rVV10's own states, and needn't suit a method whose value is between others. None is given for a value whose free molecule isn't wholly among those atoms.", "warnings": "The optimiser's points go through the program's interface for dynamics, which can warn of a trajectory's energy whenever the search jumps to an unrelated structure. A real change of electronic state at a given structure shows against its single point, and is then listed as a doubt."}, "known_errors": ["This sort of step missed our check against measurements. Against 4 measured apparent activation energies, of silanes with silica's OH and of water with Al–CH₃, with zero-point terms added, r²SCAN+rVV10 was off by 0.27 eV on average (31% of their mean size), and too low in 2. On the same structures the error was 0.26 eV (30%) in HSE06-D3(BJ), 0.28 eV (33%) in rev-vdW-DF2, 0.48 eV (56%) in RPBE. Of 5 differences over 0.3 eV between those cases, r²SCAN+rVV10 had the right sign in 3, and was off by 0.45 eV (55%) on average. One reference was measured in supercritical CO₂, and one is our slope through two measured rates. No barrier of a metal precursor, or on a nitride, was checked. As a rough test of energies, one molecule's ligand exchanges in r²SCAN+rVV10 released this share of a whole cycle's measured heat, which includes the film's condensation: 72% for Al₂O₃.", "In 97 random steps of this kind, searched with one potential, a second search with twice the tries found a path more than 0.1 eV lower, or one with no barrier, in 16, where barriers averaged 0.9 eV. Three slower ones hadn't ended, and neither search can find a mechanism that wasn't among its routes.", "On our structures, mostly of non-metals, VASP's single points repeated 133 of r²SCAN+rVV10's barriers to 0.008 eV on average (1% of their mean size), and 159 reaction energies to 0.012 eV (1%). A finer k-mesh moved such values by under 0.01 eV on average (under 1%), and by 0.17 eV at most.", "Energies are electronic ones, extrapolated to no smearing, with no zero-point, thermal or entropy terms and no spin–orbit coupling. They hold for this slab and coverage, and the slab's size wasn't varied for this case."], "doubts": ["Some of these results are doubtful; see the notes after them."], "reacting_bonds": {"site_and_mechanism": "at an OH bonded to one Hf, with the proton of a neighbour, an OH bonded to two Hf", "bonds_to_form": ["H127–N156", "Sn145–O130"], "bonds_to_break": ["O125–H127"], "bonds_free_to_break_or_stay": ["Sn145–N156"]}, "outcome": "One saddle was found on the path. The path's largest rise is from the adsorbed complex to the products apart.", "values": [{"quantity": "barrier", "definition": "The energy of the saddle less that of the adsorbed complex. The path itself starts 0.21 eV above the latter, and no barrier between those two was calculated. In rev-vdW-DF2 and RPBE, another of the path's saddles or minima gives a larger value, which is the one given.", "eV": {"r²SCAN+rVV10": 0.3, "HSE06-D3(BJ)": 0.18, "rev-vdW-DF2": 0.07, "RPBE": 0.13, "ωB97M-V": 0.56}, "agreement": "The slab's 4 methods with dispersion span 0.49 eV, or 163% of r²SCAN+rVV10's value.", "zero_point_term_to_add_eV": {"r²SCAN+rVV10": -0.06}}, {"quantity": "saddle's energy from the gas", "definition": "The energy of the saddle less that of the reactants apart. It's negative where the saddle lies below the gas's level.", "eV": {"r²SCAN+rVV10": -1.32, "HSE06-D3(BJ)": -1.31, "rev-vdW-DF2": -1.0, "RPBE": 1.04, "ωB97M-V": -1.07}, "agreement": "The slab's 4 methods with dispersion agree on the sign, and span 0.32 eV, or 24% of r²SCAN+rVV10's value. RPBE, without dispersion, has the opposite sign to r²SCAN+rVV10."}, {"quantity": "reverse barrier", "definition": "The energy of the saddle less that of the path's end.", "eV": {"r²SCAN+rVV10": 0.07, "HSE06-D3(BJ)": 0.07, "rev-vdW-DF2": 0.09, "RPBE": 0.12, "ωB97M-V": 0.14}, "agreement": "The slab's 4 methods with dispersion span 0.07 eV.", "zero_point_term_to_add_eV": {"r²SCAN+rVV10": -0.13}}, {"quantity": "largest rise", "definition": "Each method's own largest rise from one state to a later one, between the reactants and the products, among the states that it calculated. In r²SCAN+rVV10 it's from the adsorbed complex to the products apart.", "eV": {"r²SCAN+rVV10": 1.37, "HSE06-D3(BJ)": 1.08, "rev-vdW-DF2": 0.96, "RPBE": 2.31, "ωB97M-V": 1.52}, "agreement": "The slab's 4 methods with dispersion span 0.56 eV, or 41% of r²SCAN+rVV10's value.", "zero_point_term_to_add_eV": {"r²SCAN+rVV10": -0.03}}, {"quantity": "adsorption energy", "definition": "The energy of the adsorbed complex less that of the reactants apart. It's negative where the gas binds. The value includes a change of the surface's own, in which Hf114–O133 parted. Places near the reacting sites were searched, and DFT also began from the lowest pose of a separate search over the whole face.", "eV": {"r²SCAN+rVV10": -1.61, "HSE06-D3(BJ)": -1.49, "rev-vdW-DF2": -1.04, "RPBE": 2.31, "ωB97M-V": -1.63}, "agreement": "The slab's 4 methods with dispersion agree on the sign, and span 0.59 eV, or 37% of r²SCAN+rVV10's value. RPBE, without dispersion, has the opposite sign to r²SCAN+rVV10."}, {"quantity": "reaction energy", "definition": "The energy of the products apart less that of the reactants apart. It's negative where the step releases energy. The surface after was relaxed from this path's end, and may not be in its lowest form.", "eV": {"r²SCAN+rVV10": -0.24, "HSE06-D3(BJ)": -0.42, "rev-vdW-DF2": -0.13, "RPBE": 0.71, "ωB97M-V": -0.11}, "agreement": "The slab's 4 methods with dispersion agree on the sign, and span 0.31 eV, or 129% of r²SCAN+rVV10's value. RPBE, without dispersion, has the opposite sign to r²SCAN+rVV10."}, {"quantity": "reaction energy to the lowest product found", "definition": "The same equation's energy, to the lowest product found, which DFT relaxed from a form that this or a like step had reached. This case's series take this value. In it O120 is bonded to Sn145, Hf112, Hf117 and Hf105; O134 is bonded to H138, Sn145 and Hf112; Sn145 is bonded to N174, O134, N165, N156, O120 and O126.", "eV": {"r²SCAN+rVV10": -2.44, "HSE06-D3(BJ)": -2.43, "rev-vdW-DF2": -1.93, "RPBE": 0.13, "ωB97M-V": -2.37}, "agreement": "The slab's 4 methods with dispersion agree on the sign, and span 0.51 eV, or 21% of r²SCAN+rVV10's value. RPBE, without dispersion, has the opposite sign to r²SCAN+rVV10."}, {"quantity": "reaction energy before anything leaves", "definition": "The energy of the path's end less that of the reactants apart.", "eV": {"r²SCAN+rVV10": -1.38, "HSE06-D3(BJ)": -1.38, "rev-vdW-DF2": -1.09, "RPBE": 0.92, "ωB97M-V": -1.21}, "agreement": "The slab's 4 methods with dispersion agree on the sign, and span 0.29 eV, or 21% of r²SCAN+rVV10's value. RPBE, without dispersion, has the opposite sign to r²SCAN+rVV10."}, {"quantity": "desorption energy of what leaves", "definition": "The energy of the products apart less that of the path's end. It includes the surface's relaxation afterwards, and no barrier to it was searched for.", "eV": {"r²SCAN+rVV10": 1.14, "HSE06-D3(BJ)": 0.96, "rev-vdW-DF2": 0.96, "RPBE": -0.21, "ωB97M-V": 1.1}, "agreement": "The slab's 4 methods with dispersion agree on the sign, and span 0.18 eV, or 16% of r²SCAN+rVV10's value. RPBE, without dispersion, has the opposite sign to r²SCAN+rVV10.", "zero_point_term_to_add_eV": {"r²SCAN+rVV10": -0.1}}], "rate_constants": {"about": "log₁₀ of rates in s⁻¹ over one saddle at one site, by harmonic transition-state theory. Each takes its method's energies, and r²SCAN+rVV10's quantum vibrations of the atoms that the zero-point terms cover, with those under 50 cm⁻¹ raised to that. The spread is that of the methods with dispersion. It isn't the whole error, since tunnelling, other paths, anharmonic motion and the other atoms' entropy are left out. None is given where a barrier is too low for the theory, or from a molecule that the method binds by under 3kT. They haven't been checked against measurements, and aren't rates of growth or etching.", "tables": [{"of": "From the adsorbed complex over the saddle. The molecule can desorb instead, so this doesn't rank gases by how readily they react. In rev-vdW-DF2 and RPBE another saddle or minimum gives a larger rise, so there the step is probably slower. The products lie above this saddle, so the whole step can be far slower.", "rates": [{"celsius": 100, "log10_per_second": {"r²SCAN+rVV10": 9.2, "HSE06-D3(BJ)": 10.7, "rev-vdW-DF2": null, "RPBE": null, "ωB97M-V": 5.7}}, {"celsius": 200, "log10_per_second": {"r²SCAN+rVV10": 9.9, "HSE06-D3(BJ)": 11.1, "rev-vdW-DF2": null, "RPBE": null, "ωB97M-V": 7.1}}, {"celsius": 300, "log10_per_second": {"r²SCAN+rVV10": 10.3, "HSE06-D3(BJ)": 11.3, "rev-vdW-DF2": null, "RPBE": null, "ωB97M-V": 8.0}}, {"celsius": 400, "log10_per_second": {"r²SCAN+rVV10": 10.6, "HSE06-D3(BJ)": 11.4, "rev-vdW-DF2": null, "RPBE": null, "ωB97M-V": 8.6}}]}]}, "states": {"about": "All of these are r²SCAN+rVV10's, unless a key names another method. An atom's number is its place in the cell, and a bonded neighbour is any atom within about 1.3 times the sum of the covalent radii, which at a saddle can be a mere contact. Energies count from the surface before the step, with any arriving gas far away. An imaginary wavenumber is from DFT's curvature along a direction that the optimiser's model gave, so its size is a lower limit. Stiff vibrations are the harmonic ones above 1300 cm⁻¹, of the atoms around the reacting bonds alone. A slab's gap and edges are those of the whole thin slab at its k-points, surface states and underside included, so they aren't the material's own. Where a molecule has no bound empty level, its LUMO is a state of its box. The dipole is the whole cell's, and is positive where its positive end is on top.", "in_order": [{"state": "the surface before the step", "is": "a minimum", "lengths_Å": {"O125–H127": 0.97}, "stiff_vibrations_per_cm": [3608, 3833], "bonded_neighbours_Å": {"O125": "H127 0.97, Hf115 2.16, Hf102 2.21", "H127": "O125 0.97", "O130": "H142 0.96, Hf103 2.09"}, "bader_charges_e": {"O125": -1.31, "H127": 0.6, "O130": -1.27}, "gap_eV": {"r²SCAN+rVV10": 4.85, "HSE06-D3(BJ)": 5.89}, "band_edges_from_the_vacuum_eV": {"r²SCAN+rVV10": {"highest_filled": -6.57, "lowest_empty": -1.72}, "HSE06-D3(BJ)": {"highest_filled": -7.28, "lowest_empty": -1.39}}, "dipole_e_Å": 0.0}, {"state": "the arriving gas", "is": "a molecule of SnC₈H₂₄N₄", "lengths_Å": {"Sn145–N156": 2.03}, "bonded_neighbours_Å": {"Sn145": "N147 2.03, N165 2.03, N174 2.03, N156 2.03", "N156": "C157 1.45, C155 1.45, Sn145 2.03"}, "bader_charges_e": {"Sn145": 2.14, "N156": -1.23}, "homo_lumo_gap_eV": {"r²SCAN+rVV10": 3.89, "HSE06-D3(BJ)": 4.82}}, {"state": "the adsorbed complex", "is": "a minimum off the path, the lowest that was found with the gas whole, which may lie at another site", "energy_eV": -1.61, "lengths_Å": {"Sn145–N156": 2.09, "N174–Hf116": 2.36, "N165–Hf114": 2.48}, "bonded_neighbours_Å": {"Hf114": "O90 2.08, O106 2.12, O123 2.13, O111 2.14, O118 2.19, O97 2.26, N165 2.48", "Hf116": "O110 2.05, O91 2.09, O94 2.11, O122 2.15, O118 2.18, O124 2.27, N174 2.36", "Sn145": "N156 2.09, N147 2.12, N165 2.15, N174 2.18, O124 2.43", "N156": "C157 1.45, C155 1.45, Sn145 2.09", "N165": "C164 1.47, C166 1.48, Sn145 2.15, Hf114 2.48", "N174": "C175 1.47, C173 1.48, Sn145 2.18, Hf116 2.36"}, "bader_charges_e": {"Hf114": 2.72, "Hf116": 2.71, "Sn145": 2.15, "N156": -1.25, "N165": -1.2, "N174": -1.19, "sum over the atoms from the gas": 0.11}, "gap_eV": {"r²SCAN+rVV10": 2.71, "HSE06-D3(BJ)": 3.76}, "dipole_e_Å": 0.41, "other_bonds_since_the_reactants": "Hf114–N165, Hf115–O133, Hf116–N174 and O124–Sn145 formed, and Hf114–O133 parted"}, {"state": "the path's start", "is": "a minimum", "energy_eV": -1.4, "lengths_Å": {"H127–N156": 1.68, "Sn145–O130": 2.19, "O125–H127": 1.01, "Sn145–N156": 2.08}, "bonded_neighbours_Å": {"O125": "H127 1.01, Hf115 2.13, Hf102 2.16", "H127": "O125 1.01", "O130": "H142 0.98, Hf103 2.18, Sn145 2.19", "Sn145": "N156 2.08, N165 2.09, N147 2.11, N174 2.13, O130 2.19", "N156": "C157 1.46, C155 1.46, Sn145 2.08"}, "bader_charges_e": {"O125": -1.34, "H127": 0.61, "O130": -1.3, "Sn145": 2.23, "N156": -1.2, "sum over the atoms from the gas": 0.14}, "gap_eV": {"r²SCAN+rVV10": 3.17, "HSE06-D3(BJ)": 4.12}, "dipole_e_Å": 0.32}, {"state": "the saddle", "is": "a saddle", "energy_eV": -1.32, "lengths_Å": {"H127–N156": 1.27, "Sn145–O130": 2.14, "O125–H127": 1.23, "Sn145–N156": 2.14}, "angles_deg": {"O125–H127–N156": 163, "Sn145–N156–H127": 118, "N156–Sn145–O130": 87}, "imaginary_wavenumber_per_cm": 638, "bonded_neighbours_Å": {"O125": "H127 1.23, Hf115 2.08, Hf102 2.11", "H127": "O125 1.23, N156 1.27", "O130": "H142 0.98, Sn145 2.14, Hf103 2.20", "Sn145": "N165 2.10, N147 2.10, N174 2.12, N156 2.14, O130 2.14", "N156": "H127 1.27, C157 1.47, C155 1.48, Sn145 2.14"}, "bader_charges_e": {"O125": -1.33, "H127": 0.57, "O130": -1.31, "Sn145": 2.24, "N156": -1.18}, "gap_eV": {"r²SCAN+rVV10": 3.4, "HSE06-D3(BJ)": 4.3}, "dipole_e_Å": 0.52}, {"state": "the path's end", "is": "a minimum", "energy_eV": -1.38, "lengths_Å": {"H127–N156": 1.07, "Sn145–O130": 2.12, "O125–H127": 1.62, "Sn145–N156": 2.18}, "bonded_neighbours_Å": {"O125": "Hf115 2.04, Hf102 2.05", "H127": "N156 1.07", "O130": "H142 0.99, Sn145 2.12, Hf103 2.23", "Sn145": "N147 2.09, N165 2.10, N174 2.11, N156 2.18, O130 2.12", "N156": "H127 1.07, C157 1.48, C155 1.48, Sn145 2.18"}, "bader_charges_e": {"O125": -1.32, "H127": 0.52, "O130": -1.31, "Sn145": 2.24, "N156": -1.17}, "gap_eV": {"r²SCAN+rVV10": 3.43, "HSE06-D3(BJ)": 4.41}, "dipole_e_Å": 0.73}, {"state": "the surface after the step", "is": "a minimum", "lengths_Å": {"Sn145–O130": 1.98}, "stiff_vibrations_per_cm": [1308, 2587], "bonded_neighbours_Å": {"O125": "Hf102 2.00, Hf115 2.00", "O130": "H142 1.03, Sn145 1.98, Hf103 2.23", "Sn145": "O130 1.98, N165 2.01, N174 2.04, N147 2.05"}, "bader_charges_e": {"O125": -1.29, "O130": -1.32, "Sn145": 2.18}, "gap_eV": {"r²SCAN+rVV10": 3.39, "HSE06-D3(BJ)": 4.42}, "band_edges_from_the_vacuum_eV": {"r²SCAN+rVV10": {"highest_filled": -4.88, "lowest_empty": -1.49}, "HSE06-D3(BJ)": {"highest_filled": -5.52, "lowest_empty": -1.1}}, "dipole_e_Å": 0.72}, {"state": "the leaving gas", "is": "a molecule of C₂H₇N", "lengths_Å": {"H127–N156": 1.01}, "bonded_neighbours_Å": {"H127": "N156 1.01", "N156": "H127 1.01, C155 1.45, C157 1.45"}, "bader_charges_e": {"H127": 0.34, "N156": -1.03}, "homo_lumo_gap_eV": {"r²SCAN+rVV10": 5.15, "HSE06-D3(BJ)": 5.61}}]}, "structures": {"about": "Positions in Å of the reacting groups and the atoms that hold them, with the vacuum along +z. The slab is periodic in its plane, so two bonded atoms may be printed a cell apart. The minima and saddles are r²SCAN+rVV10's.", "the path's start": "Hf102 1.48 1.72 14.52; Hf103 1.98 5.67 14.81; Hf115 -1.26 3.49 15.11; O125 0.34 2.55 16.16; H127 0.75 3.00 16.98; O130 2.18 5.54 16.98; H142 3.14 5.36 16.87; Sn145 2.01 5.07 19.10; C146 1.56 8.04 18.81; N147 0.80 6.81 19.06; C148 -0.12 7.00 20.18; H149 2.19 8.34 19.65; H150 0.86 8.87 18.62; H151 2.17 7.93 17.92; H152 -0.63 6.07 20.43; H153 -0.88 7.74 19.89; H154 0.37 7.36 21.09; C155 1.86 2.07 18.79; N156 1.07 3.28 18.60; C157 -0.28 3.15 19.12; H158 2.85 2.19 18.33; H159 1.37 1.23 18.27; H160 1.99 1.77 19.84; H161 -0.77 2.28 18.66; H162 -0.34 3.02 20.21; H163 -0.87 4.04 18.85; C164 2.44 6.03 21.95; N165 1.89 4.94 21.19; C166 1.87 3.73 21.97; H167 3.43 5.81 22.38; H168 2.56 6.93 21.34; H169 1.79 6.30 22.80; H170 2.87 3.40 22.29; H171 1.42 2.91 21.41; H172 1.27 3.87 22.88; C173 4.76 6.30 18.84; N174 4.13 4.98 18.93; C175 4.73 4.23 20.03; H176 4.29 6.91 18.06; H177 5.82 6.19 18.58; H178 4.70 6.87 19.78; H179 4.28 3.24 20.11; H180 4.63 4.73 21.00; H181 5.80 4.10 19.83", "the saddle": "Hf102 1.45 1.74 14.56; Hf103 1.98 5.67 14.80; Hf115 -1.24 3.48 15.13; O125 0.34 2.58 16.15; H127 0.77 3.01 17.21; O130 2.17 5.45 16.98; H142 3.13 5.31 16.84; Sn145 1.98 4.97 19.06; C146 1.56 7.95 18.85; N147 0.81 6.71 19.10; C148 -0.12 6.90 20.21; H149 2.21 8.24 19.69; H150 0.86 8.77 18.68; H151 2.17 7.85 17.95; H152 -0.61 5.95 20.47; H153 -0.90 7.61 19.90; H154 0.35 7.29 21.11; C155 1.86 1.96 18.69; N156 1.02 3.16 18.45; C157 -0.32 3.03 19.04; H158 2.81 2.08 18.16; H159 1.36 1.09 18.26; H160 2.05 1.78 19.75; H161 -0.78 2.10 18.71; H162 -0.31 3.05 20.13; H163 -0.94 3.86 18.69; C164 2.32 5.74 21.92; N165 1.77 4.66 21.12; C166 1.76 3.44 21.89; H167 3.29 5.49 22.38; H168 2.47 6.64 21.33; H169 1.64 6.00 22.75; H170 2.77 3.08 22.17; H171 1.26 2.63 21.37; H172 1.21 3.60 22.83; C173 4.74 6.22 18.87; N174 4.10 4.90 18.96; C175 4.71 4.13 20.05; H176 4.25 6.83 18.10; H177 5.79 6.10 18.58; H178 4.70 6.78 19.81; H179 4.26 3.14 20.11; H180 4.62 4.62 21.03; H181 5.78 4.00 19.84", "the path's end": "Hf102 1.42 1.76 14.58; Hf103 1.98 5.67 14.79; Hf115 -1.22 3.48 15.13; O125 0.31 2.55 16.12; H127 0.92 3.24 17.45; O130 2.19 5.48 17.00; H142 3.15 5.33 16.83; Sn145 2.09 5.12 19.09; C146 1.60 8.07 18.82; N147 0.89 6.83 19.13; C148 -0.04 7.03 20.25; H149 2.25 8.41 19.64; H150 0.88 8.87 18.62; H151 2.20 7.95 17.92; H152 -0.48 6.09 20.56; H153 -0.84 7.70 19.92; H154 0.44 7.49 21.12; C155 1.95 2.06 18.70; N156 1.10 3.26 18.50; C157 -0.25 3.13 19.09; H158 2.87 2.18 18.12; H159 1.42 1.19 18.31; H160 2.18 1.91 19.75; H161 -0.69 2.18 18.78; H162 -0.21 3.18 20.18; H163 -0.87 3.94 18.73; C164 2.38 5.83 21.95; N165 1.85 4.75 21.14; C166 1.88 3.52 21.89; H167 3.36 5.59 22.40; H168 2.51 6.74 21.36; H169 1.70 6.07 22.78; H170 2.90 3.18 22.15; H171 1.38 2.70 21.38; H172 1.35 3.66 22.85; C173 4.80 6.40 18.85; N174 4.19 5.07 18.97; C175 4.83 4.32 20.05; H176 4.30 6.99 18.07; H177 5.85 6.30 18.57; H178 4.75 6.98 19.79; H179 4.40 3.32 20.13; H180 4.76 4.81 21.02; H181 5.90 4.20 19.81"}, "notes_on_the_results": {"doubts": ["One of the potential's lowest adsorbed complexes reacted as DFT relaxed it, by this step or another, so there may be a way with no barrier, or a deeper well before the saddle.", "This path's product lies 2.2 eV above the lowest that was found in r²SCAN+rVV10, so the rise to it is this path's alone, and the step's may be far lower."]}, "run_times": ["search for the step's paths with the learned potential PET-MAD and D3(BJ) (181 atoms): 9,762 s on 16 vCPUs (AMD EPYC).", "first guesses at the step's saddles with the learned potential PET-MAD and D3(BJ) (181 atoms): 988 s on 16 vCPUs (AMD EPYC).", "searches for saddles and their ends with a learned potential, and not DFT, 3 runs (181 atoms): 33 to 344 s each on one shared H100.", "turning groups about their bonds, with no energies: 3 s on 4 vCPUs (AMD EPYC).", "relaxations with a learned potential, and not DFT, 2 runs (171 to 181 atoms): 38 to 47 s each on one shared H100.", "checks of the proposed structures with the learned potential PET-MAD and D3(BJ), 2 runs (181 atoms): 156 to 875 s each on 8 vCPUs (AMD EPYC).", "r²SCAN+rVV10 relaxation in our DFT code, with the learned potential PET-MAD choosing the steps, 12 runs (144 to 181 atoms): 69 to 762 s each on 16 vCPUs (AMD EPYC, AMD EPYC 9755, Intel Xeon).", "r²SCAN+rVV10 single point in our DFT code, with a search for lower electronic states, 15 runs (144 to 181 atoms): 119 to 597 s each on 16 vCPUs (AMD EPYC, AMD EPYC 9755, Intel Xeon, Intel Xeon 6975P-C).", "r²SCAN+rVV10 relaxation of a molecule in our DFT code, with the learned potential PET-MAD choosing the steps (37 atoms): 37 s on 16 vCPUs (AMD EPYC).", "r²SCAN+rVV10 single point of a molecule in our DFT code, with a search for lower electronic states (37 atoms): 30 s on 16 vCPUs (AMD EPYC).", "r²SCAN+rVV10 search for saddles and their ends in our DFT code, with the learned potential PET-MAD choosing the steps (181 atoms): 1,937 s on 16 vCPUs (AMD EPYC).", "search for the lowest product with the learned potential PET-MAD and D3(BJ) (181 atoms): 1,344 s on 16 vCPUs (AMD EPYC).", "relaxations with the learned potential PET-MAD and D3(BJ) (171 atoms): 198 s on 16 vCPUs (AMD EPYC).", "r²SCAN+rVV10 relaxation of a molecule in our DFT code, with the learned potential PET-MAD choosing the steps, 2 runs (10 atoms): 19 to 21 s each on 8 vCPUs (AMD EPYC).", "r²SCAN+rVV10 single point of a molecule in our DFT code, with a search for lower electronic states, 2 runs (10 atoms): 19 to 49 s each on 8 vCPUs (AMD EPYC, AMD EPYC 9755).", "rev-vdW-DF2 single point in our DFT code, with a search for lower electronic states, 2 runs (144 to 171 atoms): 75 to 165 s each on 16 vCPUs (AMD EPYC 9755, Intel Xeon).", "RPBE single point in our DFT code, with a search for lower electronic states, 2 runs (144 to 171 atoms): 127 to 157 s each on 16 vCPUs (AMD EPYC 9755, Intel Xeon).", "HSE06-D3(BJ) single point in our DFT code, with a search for lower electronic states, 2 runs (144 to 171 atoms): 21 to 25 s each on one H100.", "ωB97M-V single point in our DFT code, with a search for lower electronic states, 2 runs (144 to 171 atoms): 58 to 60 s each on one H100.", "rev-vdW-DF2 single point of a molecule in our DFT code, with a search for lower electronic states (37 atoms): 29 s on 16 vCPUs (AMD EPYC).", "RPBE single point of a molecule in our DFT code, with a search for lower electronic states (37 atoms): 18 s on 16 vCPUs (AMD EPYC).", "HSE06-D3(BJ) single point of a molecule in our DFT code, with a search for lower electronic states (37 atoms): 10 s on one H200.", "ωB97M-V single point of a molecule in our DFT code, with a search for lower electronic states (37 atoms): 23 s on one H200.", "rev-vdW-DF2 single point of a molecule in our DFT code, with a search for lower electronic states (10 atoms): 23 s on 8 vCPUs (AMD EPYC).", "RPBE single point of a molecule in our DFT code, with a search for lower electronic states (10 atoms): 12 s on 8 vCPUs (Intel Xeon).", "HSE06-D3(BJ) single point of a molecule in our DFT code, with a search for lower electronic states (10 atoms): 28 s on 8 vCPUs (AMD EPYC).", "ωB97M-V single point of a molecule in our DFT code, with a search for lower electronic states (10 atoms): 75 s on 8 vCPUs (AMD EPYC).", "rev-vdW-DF2 single points on 5 structures in our DFT code, with a search for lower electronic states (181 atoms): 778 s on 16 vCPUs (AMD EPYC 9755).", "RPBE single points on 5 structures in our DFT code, with a search for lower electronic states (181 atoms): 744 s on 16 vCPUs (AMD EPYC 9755).", "HSE06-D3(BJ) single points on 5 structures in our DFT code, with a search for lower electronic states (181 atoms): 148 s on one H100.", "ωB97M-V single points on 5 structures in our DFT code, with a search for lower electronic states (181 atoms): 24,692 s on 16 vCPUs (AMD EPYC 9755).", "r²SCAN+rVV10 force constants by finite differences in our DFT code, 7 runs (37 to 181 atoms): 494 to 3,934 s each on 16 vCPUs (AMD EPYC, AMD EPYC 9755, Intel Xeon).", "r²SCAN+rVV10 force constants by finite differences in our DFT code (10 atoms): 226 s on 8 vCPUs (Intel Xeon).", "search for paths from the adsorbed complex with the learned potential PET-MAD and D3(BJ) (181 atoms): 6,249 s on 8 vCPUs (AMD EPYC 9755)."]}